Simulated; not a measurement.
{"material": "amorphous Hf₆₁La₃₉ oxide", "family": "amorphous high-κ oxides", "design": {"base": "Hf", "second": "La", "second_percent": 39, "third": null, "third_percent": 0, "fourth": null, "fourth_percent": 0, "nitrogen": 0}, "nominal_atomic_percent": {"Hf": 21.75, "La": 13.9, "O": 64.35}, "method": "One cell of this glass, which learned potentials quenched from the melt and DFT then relaxed. One cell's values scatter about the glass's. Springs kept the hot anions from pairing. So fast a quench leaves more disorder than a real glass has, and the composition may really crystallise or unmix. VASP then calculated the cells in r²SCAN+rVV10 at one k-point, without spin. A cell counts as relaxed if no force is over 0.15 eV/Å. A learned potential proposes how the ions follow a strain or a field, and directions in which it slides are pinned. That can leave one cell's modulus a fifth too high. The moduli are Voigt's averages, an upper bound. Neighbours are counted within 1.32 times the cation's usual distance to its three nearest anions, and their means are over the cations. The mean bond length averages each kind of bond's median. The formation energy is from the elements' crystals and molecules, whose runs had their own cutoff and k-meshes, with no correction. The electrons' responses are plain r²SCAN's. The spectrum is of independent electrons on a finer mesh, with the empty bands raised by HSE06's shift. Tauc's line is fitted where α is 30,000 to 200,000 per cm, and no gap is given where it ends well below the cells' lowest transitions. The index is at 633 nm, from ε∞ in a finite field, with that spectrum's dispersion.", "check_against_measurements": {"summary": "Against measurements on dense films and bulk glasses of oxides and oxynitrides, this method's mean error, and its root-mean-square error in a change, were: density 1% low and 5% (45 cases); Young's modulus 18% low and 21% (29 cases); index 1% high and 3% (34 cases); dielectric constant κ 3% low and 37% (76 cases); Tauc gap 13% low and 23% (31 cases, and 1 with no value). Over amorphous materials of all sorts, they were 1% high and 2% for 50 bond lengths, and 1% high and 13% for 53 coordination numbers. No formation energy or thermal conductivity was compared.", "properties": {"density": {"bar": "met", "least_change_taken_as_resolved": "12%"}, "Young's modulus": {"bar": "missed, with an error in a change of 21% (23% among films), against a bar of 11% and 64% for predicting no change", "least_change_taken_as_resolved": "26%"}, "refractive index": {"bar": "missed, with an error in a change of 4.1% among films, against a bar of 3.5% and 19% for predicting no change", "least_change_taken_as_resolved": "7%"}, "dielectric constant κ": {"bar": "missed, with an error in a change of 37% (45% among films), against a bar of 15% and 90% for predicting no change", "least_change_taken_as_resolved": "57%"}, "Tauc gap": {"bar": "missed, with an error in a change of 23%, against a bar of 9% and 39% for predicting no change", "least_change_taken_as_resolved": "26%"}, "mean bond length": {"bar": "missed, with an error in a change of 2.7% among films, against a bar of 2% and 22% for predicting no change", "least_change_taken_as_resolved": "4%"}, "mean coordination number": {"bar": "missed, with an error in a change of 13% (15% among films), against a bar of 10% and 69% for predicting no change", "least_change_taken_as_resolved": "17%"}}}, "known_limit": "In the comparison with measurements, five of nine films with much La or Zr had a calculated κ of 1.6 to 1.8 times the measured one, though two of LaLuO₃ had a third too little. So a rise in κ that comes from adding either may not be real.", "atoms_in_the_cell": {"Hf": 22, "La": 14, "O": 65}, "density_g_per_cm3": 8.021, "youngs_modulus_gpa": 100.506, "mean_coordination": 6.25, "mean_bond_length_angstrom": 2.252, "formation_energy_ev_per_atom": -3.746, "static_dielectric_constant": 21.059, "refractive_index": 2.062, "tauc_gap_ev": 5.533, "bulk_modulus_gpa": 106.673, "shear_modulus_gpa": 37.419, "electronic_dielectric_constant": 4.131, "hse06_gap_between_levels_at_gamma_ev": 5.365, "failures": [], "structure_from_the_learned_potential": {"cubic_cell_side_angstrom": 11.28, "positions_angstrom": {"Hf": [[2.117, 10.164, 7.352], [6.964, 7.929, 5.593], [10.13, 5.56, 7.308], [8.335, 3.74, 9.659], [9.177, 5.811, 4.035], [3.341, 5.765, 2.251], [2.152, 2.968, 0.81], [3.912, 7.134, 6.569], [9.944, 8.524, 0.522], [0.136, 5.375, 1.843], [4.917, 9.121, 3.26], [10.114, 9.612, 6.888], [3.606, 1.236, 9.447], [2.559, 8.584, 0.998], [4.274, 0.991, 6.427], [8.885, 9.781, 3.612], [7.092, 6.552, 0.83], [0.275, 10.926, 1.418], [3.856, 0.233, 1.371], [0.648, 4.137, 9.403], [5.947, 2.57, 0.167], [6.063, 4.848, 3.494]], "La": [[11.137, 0.652, 9.504], [7.412, 10.82, 0.282], [2.102, 4.23, 5.393], [1.074, 8.12, 4.175], [1.751, 0.797, 4.216], [4.169, 5.487, 9.849], [9.769, 2.149, 5.873], [6.43, 1.364, 3.694], [7.837, 7.504, 8.999], [0.77, 7.59, 9.367], [4.711, 9.184, 9.714], [9.498, 2.236, 1.988], [7.14, 0.304, 8.071], [6.252, 4.169, 6.978]], "O": [[10.201, 2.89, 9.418], [5.767, 0.921, 10.038], [4.219, 10.896, 8.1], [7.734, 5.753, 2.62], [0.408, 4.267, 7.316], [2.105, 2.748, 9.879], [7.972, 2.255, 11.187], [5.796, 0.803, 1.416], [6.133, 0.623, 5.968], [2.092, 10.3, 2.156], [4.641, 9.42, 1.207], [8.092, 5.371, 10.907], [6.186, 3.389, 2.056], [3.195, 10.819, 10.788], [1.918, 0.69, 8.226], [3.503, 4.574, 0.613], [6.97, 9.703, 9.545], [0.671, 9.76, 5.843], [9.873, 10.787, 0.201], [9.562, 0.106, 7.797], [11.154, 6.275, 3.789], [8.232, 5.235, 8.072], [8.147, 11.246, 2.488], [1.833, 4.318, 2.604], [3.372, 2.256, 5.212], [7.752, 2.597, 8.013], [4.1, 5.282, 7.213], [7.929, 8.42, 0.957], [4.913, 8.11, 5.073], [0.724, 9.08, 0.205], [6.86, 9.23, 3.897], [3.147, 7.693, 10.638], [6.076, 3.89, 9.937], [5.332, 6.238, 1.883], [2.975, 8.366, 7.889], [0.372, 9.77, 8.383], [5.897, 7.426, 7.365], [7.01, 5.977, 5.104], [4.104, 5.119, 3.97], [8.581, 2.188, 4.028], [4.475, 2.298, 7.933], [1.982, 5.608, 9.298], [2.255, 6.722, 5.519], [10.567, 5.67, 9.288], [3.054, 10.794, 5.721], [4.438, 10.978, 3.406], [8.128, 8.936, 6.957], [9.488, 10.671, 5.217], [0.532, 2.486, 5.12], [3.288, 7.903, 2.903], [2.721, 1.66, 2.269], [0.711, 1.32, 0.435], [10.539, 7.482, 7.115], [10.978, 0.681, 2.953], [9.777, 8.37, 9.863], [5.947, 7.095, 10.467], [0.487, 4.123, 0.275], [10.222, 6.683, 0.982], [9.947, 4.328, 2.703], [8.918, 7.819, 4.521], [3.917, 2.009, 0.112], [9.427, 4.645, 5.623], [1.649, 6.816, 1.565], [10.507, 9.268, 2.492], [6.178, 3.407, 4.866]]}}, "structure_relaxed_by_dft": {"cubic_cell_side_angstrom": 11.269, "positions_angstrom": {"Hf": [[2.131, 10.129, 7.348], [6.961, 7.926, 5.591], [10.133, 5.56, 7.3], [8.319, 3.737, 9.639], [9.146, 5.812, 4.03], [3.327, 5.764, 2.269], [2.141, 2.98, 0.818], [3.916, 7.113, 6.549], [9.917, 8.532, 0.486], [0.128, 5.399, 1.824], [4.931, 9.135, 3.263], [10.107, 9.594, 6.924], [3.607, 1.239, 9.426], [2.551, 8.593, 1.018], [4.29, 0.926, 6.409], [8.889, 9.786, 3.628], [7.05, 6.545, 0.824], [0.264, 10.907, 1.419], [3.85, 0.253, 1.368], [0.629, 4.126, 9.415], [5.93, 2.585, 0.174], [6.054, 4.852, 3.493]], "La": [[11.168, 0.654, 9.505], [7.411, 10.841, 0.28], [2.181, 4.169, 5.506], [1.082, 8.12, 4.176], [1.76, 0.757, 4.219], [4.158, 5.489, 9.827], [9.762, 2.142, 5.897], [6.429, 1.373, 3.693], [7.814, 7.486, 9.004], [0.76, 7.577, 9.396], [4.694, 9.18, 9.737], [9.508, 2.235, 1.974], [7.145, 0.294, 8.059], [6.247, 4.183, 6.977]], "O": [[10.18, 2.872, 9.397], [5.745, 0.906, 10.027], [4.192, 10.859, 8.095], [7.717, 5.787, 2.6], [0.422, 4.277, 7.322], [2.07, 2.71, 9.858], [7.956, 2.248, 11.173], [5.786, 0.84, 1.412], [6.155, 0.558, 5.949], [2.077, 10.3, 2.177], [4.628, 9.442, 1.202], [8.066, 5.371, 10.887], [6.199, 3.412, 2.044], [3.151, 10.832, 10.781], [1.934, 0.693, 8.171], [3.508, 4.578, 0.608], [6.941, 9.688, 9.551], [0.667, 9.762, 5.843], [9.86, 10.794, 0.186], [9.559, 0.099, 7.844], [11.075, 6.351, 3.709], [8.229, 5.226, 8.063], [8.132, 11.244, 2.493], [1.815, 4.321, 2.565], [3.417, 2.196, 5.189], [7.749, 2.592, 7.986], [4.054, 5.231, 7.172], [7.915, 8.388, 0.925], [4.918, 8.132, 5.084], [0.723, 9.096, 0.205], [6.863, 9.238, 3.894], [3.113, 7.679, 10.65], [6.068, 3.885, 9.902], [5.306, 6.235, 1.888], [2.993, 8.325, 7.882], [0.408, 9.755, 8.386], [5.898, 7.319, 7.344], [7.009, 5.972, 5.073], [4.101, 5.094, 3.976], [8.595, 2.184, 4.034], [4.492, 2.263, 7.899], [1.971, 5.591, 9.306], [2.265, 6.694, 5.492], [10.536, 5.659, 9.281], [3.077, 10.712, 5.696], [4.431, 10.997, 3.397], [8.108, 8.918, 6.976], [9.469, 10.654, 5.258], [0.577, 2.438, 5.195], [3.32, 7.909, 2.91], [2.709, 1.672, 2.263], [0.657, 1.356, 0.482], [10.558, 7.475, 7.099], [10.941, 0.626, 2.987], [9.747, 8.431, 9.8], [5.903, 7.086, 10.445], [0.469, 4.117, 0.268], [10.347, 6.686, 0.759], [9.901, 4.364, 2.664], [8.889, 7.826, 4.54], [3.906, 2.025, 0.1], [9.434, 4.652, 5.617], [1.642, 6.846, 1.626], [10.468, 9.237, 2.468], [6.176, 3.408, 4.863]]}}, "run_times": ["melt and quench on the learned potential PET-MAD-S 1.6 (with VASP's single points, to correct its pressure), 6 runs (101 atoms): 4,842 to 9,749 s each on 4 vCPUs (AMD EPYC, Intel Xeon).", "r²SCAN+rVV10 relaxation in VASP, 6 runs (101 atoms): 539 to 7,584 s each on 16 vCPUs (AMD EPYC, Intel Xeon).", "r²SCAN response to a field in VASP, 4 runs (101 atoms): 1,498 to 3,957 s each on 16 vCPUs (AMD EPYC, Intel Xeon).", "r²SCAN+rVV10 force constants in VASP, 4 runs (101 atoms): 1,097 to 2,203 s each on 16 vCPUs (AMD EPYC, Intel Xeon).", "r²SCAN+rVV10 elastic constants in VASP, 6 runs (101 atoms): 2,130 to 4,072 s each on 16 vCPUs (AMD EPYC, Intel Xeon).", "HSE06 levels in VASP, 4 runs (101 atoms): 458 to 897 s each on 16 vCPUs (AMD EPYC, Intel Xeon).", "r²SCAN optical spectrum in VASP, 4 runs (101 atoms): 696 to 892 s each on 16 vCPUs (AMD EPYC, Intel Xeon)."]}